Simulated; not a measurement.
{"title": "First ligand exchange, on hydroxylated monoclinic HfO₂(001), with 7.6 bridging OH per nm²: ZrCl₄ binds at O–H and loses Cl as HCl", "sort": "first ligand exchange", "process": "Steps of this sort occur in a precursor's half-cycle of atomic layer deposition. These molecules and this surface are one of many combinations that were calculated for comparison, and need not be a working process.", "equation": "O–H* + ZrCl₄ → O–ZrCl₃* + HCl", "notation": "A star marks what is bound to the surface.", "surface": "hydroxylated monoclinic HfO₂(001), with 7.6 bridging OH per nm²", "molecules": ["ZrCl₄, zirconium tetrachloride", "HCl, hydrogen chloride"], "series": [{"series": "on several surfaces: ZrCl₄ binds at X–H and loses Cl as HCl", "what_changes": "the surface", "here": "hydroxylated monoclinic HfO₂(001), with 7.6 bridging OH per nm²"}, {"series": "on hydroxylated monoclinic HfO₂(001), with 7.6 bridging OH per nm²: MCl₄ binds at O–H and loses Cl as HCl", "what_changes": "the central atom M", "here": "Zr"}, {"series": "on hydroxylated monoclinic HfO₂(001), with 7.6 bridging OH per nm²: ZrL₄ binds at O–H and loses L as HL", "what_changes": "the ligand L", "here": "Cl"}, {"series": "on hydroxylated monoclinic HfO₂(001), with 7.6 bridging OH per nm²: ZrCl₄ loses one Cl after another, the first as it arrives from the gas", "what_changes": "the number of ligands already lost", "here": 0}], "method": {"slab": "The slab was cut from the bulk crystal, with 4 trilayers, of which the lowest is held. Water was split on it, at places that were sought with the learned potential PET-MAD and ranked in r²SCAN+rVV10. Its back has the same ending, which is held too. The cell has r²SCAN+rVV10's own lattice constants. For this record DFT relaxed all but the 36 held atoms of the slab's 120 (Hf₃₂H₁₆O₇₂), in a periodic cell of 10.18 by 10.37 Å at 90° (1.06 nm²) that is 27.5 Å high. Any DFT that went into making the slab beforehand, as for its lattice constants, was done in our DFT code, another plane-wave PAW code.", "dft": "Plane-wave PAW DFT in VASP 6.6.1, with a cutoff of 500 eV, the Γ point alone, Gaussian smearing of 0.01 eV and a dipole correction. Each gas is one molecule in a box, at the same cutoff. The PAW datasets are VASP's Cl_h, H_GW, Hf_sv_GW, O_GW_new and Zr_sv_GW, whose projectors are applied in real space on slabs. Structures were converged on r²SCAN+rVV10's own forces, to 0.03 eV/Å unless a doubt says otherwise, by our optimiser, in which a learned potential only chooses the next point. Each energy is then a single point from a fresh start, with its total moment held at a whole number. Where a closed shell on a slab had orbitals that polarise easily, or a narrow gap, a start with opposed moments was tried too, and a triplet if that won, if the gap was narrow or, in r²SCAN+rVV10, if one atom had filled and empty levels close together. A molecule with a small gap was tried at other total moments. Other methods began from r²SCAN+rVV10's moments, and on a slab kept an open shell's total. The lowest state is given, and that search can miss a lower one. The values in HSE06-D3(BJ), rev-vdW-DF2 and RPBE are such single points on r²SCAN+rVV10's structures, and not those methods' own minima or saddles. RPBE has no dispersion term, so can put a state that dispersion binds, as it does a large adsorbed molecule, far too high. Short launches in RPBE start each run, seed its spins, and print the charges of r²SCAN+rVV10's orbitals, which they then hold still. Their energies and forces, of which VASP can warn, aren't used.", "search": "Paths were searched with the potential PET-MAD (PET-MAD-S 1.6, learned from r²SCAN without spin), with D3(BJ) added. From 28 choices of reacting atoms it relaxed 198 poses with the bonds half made, tried to climb from 32 of them to saddles, and drove the bonds from 20 other starts, and found 13 paths, repeats included. The choices were of these sorts: at an OH bonded to two Hf, with that group's own hydrogen; at an OH bonded to two Hf, with the proton of a neighbour, an OH bonded to two Hf; at an O atom bonded to two Hf, with the proton of a neighbour, an OH bonded to two Hf; at an OH bonded to two Hf, with that group's own hydrogen, from a start that also touches an OH bonded to two Hf; at an OH bonded to two Hf, with that group's own hydrogen, from a start that also touches an O atom bonded to two Hf. A second learned potential made 155 further searches for saddles and relaxed 200 poses of the adsorbed gas. 7 of the lowest paths were then tried in DFT. The record gives one that runs downhill from the gas if there is one, and otherwise the lowest, preferring those without side reactions. Each saddle has a negative curvature in DFT, and was followed down on both sides. A lower path, or another reaction altogether, may exist. Any barrier between the gas and the path's start wasn't searched for in DFT.", "zero_point_terms": "They are harmonic, from the vibrations of 12 atoms at and around the reacting bonds, with all the others held. Each is for r²SCAN+rVV10's own states, and needn't suit a method whose value is between others. DFT's are from central differences of 0.03 Å, which soften the turning of an X–H, so that a free H₂'s or HF's reads up to about 200i cm⁻¹. "}, "known_errors": ["This sort of step missed our check against measurements. Against 4 measured apparent activation energies, of silanes with silica's OH and of water with Al–CH₃, with zero-point terms added, r²SCAN+rVV10 was off by 0.27 eV on average (31% of their mean size), and too low in 2. On the same structures the error was 0.26 eV (30%) in HSE06-D3(BJ), 0.28 eV (33%) in rev-vdW-DF2, 0.48 eV (56%) in RPBE. Of 5 differences over 0.3 eV between those cases, r²SCAN+rVV10 had the right sign in 3, and was off by 0.45 eV (55%) on average. One reference was measured in supercritical CO₂, and one is our slope through two measured rates. No barrier of a metal precursor, or on a nitride, was checked. As a rough test of energies, one molecule's ligand exchanges in r²SCAN+rVV10 released this share of a whole cycle's measured heat, which includes the film's condensation: 72% for Al₂O₃. These checks, and any counts of repeated searches, are from calculations in our DFT code, another code. On our DFT code's structures for 81 cases, VASP's barriers and energies differed from that code's by a mean 0.016 eV in r²SCAN+rVV10 (1.4% of their mean size), by 0.009 eV or less in HSE06-D3(BJ) and RPBE (under 1%), and by 0.031 eV in rev-vdW-DF2 (3%). In the 38 quickest of 64 cases that were repeated whole, r²SCAN+rVV10's values differed by a median 0.013 eV (1%). But three of those searches ended with another path or site, and had values up to fourfold, or 1.5 eV, apart.", "In 97 random steps of this kind, searched with one potential, a second search with twice the tries found a path more than 0.1 eV lower, or one with no barrier, in 16, where barriers averaged 0.9 eV. Three slower ones hadn't ended, and neither search can find a mechanism that wasn't among its routes.", "In our DFT code, a finer k-mesh moved barriers and reaction energies by under 0.01 eV on average (under 1%), and by 0.17 eV at most.", "Energies are electronic ones, extrapolated to no smearing, with no zero-point, thermal or entropy terms and no spin–orbit coupling. They hold for this slab and coverage, and the slab's size wasn't varied for this case."], "doubts": ["Some of these results are doubtful; see the notes after them."], "reacting_bonds": {"site_and_mechanism": "at an OH bonded to two Hf, with that group's own hydrogen, from a start that also touches an OH bonded to two Hf", "bonds_to_form": ["H117–Cl122", "Zr121–O114"], "bonds_to_break": ["O114–H117"], "pairs_that_the_search_drew_together": ["Zr121–O102"], "bonds_free_to_break_or_stay": ["Zr121–Cl122"]}, "outcome": "One saddle was found on the path. The path's largest rise is from the adsorbed complex to the products apart.", "values": [{"quantity": "barrier", "definition": "The energy of the saddle less that of the adsorbed complex. The path itself starts 0.65 eV above the latter, and no barrier between those two was calculated.", "eV": null}, {"quantity": "saddle's energy from the gas", "definition": "The energy of the saddle less that of the reactants apart. It's negative where the saddle lies below the gas's level.", "eV": null}, {"quantity": "reverse barrier", "definition": "The energy of the saddle less that of the path's end.", "eV": null}, {"quantity": "largest rise", "definition": "Each method's own largest rise from one state to a later one, between the reactants and the products, among the states that it calculated. In r²SCAN+rVV10 it's from the adsorbed complex to the products apart.", "eV": {"r²SCAN+rVV10": 1.37, "HSE06-D3(BJ)": 1.35, "rev-vdW-DF2": 1.21, "RPBE": 1.09}, "agreement": "The slab's 3 methods with dispersion span 0.16 eV, or 12% of r²SCAN+rVV10's value.", "zero_point_term_to_add_eV": {"r²SCAN+rVV10": -0.13}}, {"quantity": "adsorption energy", "definition": "The energy of the adsorbed complex less that of the reactants apart. It's negative where the gas binds, before it reacts. Places near the reacting sites were searched, and DFT also began from the lowest pose of a separate search over the whole face.", "eV": {"r²SCAN+rVV10": -2.88, "HSE06-D3(BJ)": -3.11, "rev-vdW-DF2": -2.49, "RPBE": -0.56}, "agreement": "The slab's 3 methods with dispersion agree on the sign, and span 0.62 eV, or 22% of r²SCAN+rVV10's value. RPBE, without dispersion, has the same sign as r²SCAN+rVV10.", "zero_point_term_to_add_eV": {"r²SCAN+rVV10": 0.03}}, {"quantity": "reaction energy", "definition": "The energy of the products apart less that of the reactants apart. It's negative where the step releases energy. The surface after was relaxed from this path's end, and may not be in its lowest form.", "eV": {"r²SCAN+rVV10": -1.52, "HSE06-D3(BJ)": -1.77, "rev-vdW-DF2": -1.28, "RPBE": 0.13}, "agreement": "The slab's 3 methods with dispersion agree on the sign, and span 0.49 eV, or 32% of r²SCAN+rVV10's value. RPBE, without dispersion, has the opposite sign to r²SCAN+rVV10.", "zero_point_term_to_add_eV": {"r²SCAN+rVV10": -0.1}}, {"quantity": "reaction energy to the lowest product found", "definition": "The same equation's energy, to the lowest product of a separate search over sites and conformers, which a learned potential proposed and DFT relaxed. No path to that product was calculated. This case's series take this value. Its route or site, before it relaxed: at an OH bonded to two Hf, with that group's own hydrogen. In it O101 is bonded to Hf95, Zr121 and Hf99; Zr121 is bonded to O101, O105, O116, Cl122, Cl124 and Cl125.", "eV": {"r²SCAN+rVV10": -1.96, "HSE06-D3(BJ)": -2.21, "rev-vdW-DF2": -1.74, "RPBE": -0.5}, "agreement": "The slab's 3 methods with dispersion agree on the sign, and span 0.47 eV, or 24% of r²SCAN+rVV10's value. RPBE, without dispersion, has the same sign as r²SCAN+rVV10."}, {"quantity": "reaction energy before anything leaves", "definition": "The energy of the path's end less that of the reactants apart.", "eV": {"r²SCAN+rVV10": -2.16, "HSE06-D3(BJ)": -2.39, "rev-vdW-DF2": -1.85, "RPBE": 0.18}, "agreement": "The slab's 3 methods with dispersion agree on the sign, and span 0.54 eV, or 25% of r²SCAN+rVV10's value. RPBE, without dispersion, has the opposite sign to r²SCAN+rVV10.", "zero_point_term_to_add_eV": {"r²SCAN+rVV10": -0.05}}, {"quantity": "desorption energy of what leaves", "definition": "The energy of the products apart less that of the path's end. It includes the surface's relaxation afterwards, and no barrier to it was searched for.", "eV": {"r²SCAN+rVV10": 0.65, "HSE06-D3(BJ)": 0.62, "rev-vdW-DF2": 0.57, "RPBE": -0.05}, "agreement": "The slab's 3 methods with dispersion agree on the sign, and span 0.08 eV, or 12% of r²SCAN+rVV10's value. RPBE, without dispersion, has the opposite sign to r²SCAN+rVV10.", "zero_point_term_to_add_eV": {"r²SCAN+rVV10": -0.05}}], "notes": ["No rate is given, since the barrier or the vibrations that were calculated don't support one.", "HSE06-D3(BJ)'s exact exchange is on VASP's coarser grid (PRECFOCK = Fast). "], "states": {"about": "All of these are r²SCAN+rVV10's, unless a key names another method. An atom's number is its place in the cell, and a bonded neighbour is any atom within about 1.3 times the sum of the covalent radii, which at a saddle can be a mere contact. Energies count from the surface before the step, with any arriving gas far away. An imaginary wavenumber is from DFT's curvature along a direction that the optimiser's model gave, so its size is roughly a lower limit. Stiff vibrations are the harmonic ones above 1300 cm⁻¹, of the atoms around the reacting bonds alone. A slab's gap and edges are those of the whole thin slab at its k-points, surface states and underside included, so they aren't the material's own. Where a molecule has no bound empty level, its LUMO is a state of its box. The dipole is the whole cell's, and is positive where its positive end is on top. Bader's charges are from VASP's smooth valence density, in basins that critic2 found, and in tests lay up to 0.23 e from those of our DFT code (about 6% of Si's, and 10% of H's). ", "in_order": [{"state": "the surface before the step", "is": "a minimum", "lengths_Å": {"O114–H117": 0.96}, "stiff_vibrations_per_cm": [3443, 3817], "bonded_neighbours_Å": {"O102": "H111 0.98, Hf97 2.15, Hf94 2.18", "O114": "H117 0.96, Hf98 2.13, Hf94 2.19", "H117": "O114 0.96"}, "bader_charges_e": {"O102": -1.35, "O114": -1.3, "H117": 0.64}, "gap_eV": {"r²SCAN+rVV10": 4.8, "HSE06-D3(BJ)": 5.93}, "band_edges_from_the_vacuum_eV": {"r²SCAN+rVV10": {"highest_filled": -7.11, "lowest_empty": -2.31}, "HSE06-D3(BJ)": {"highest_filled": -7.85, "lowest_empty": -1.92}}, "dipole_e_Å": -0.01}, {"state": "the arriving gas", "is": "a molecule of ZrCl₄", "lengths_Å": {"Zr121–Cl122": 2.32}, "bonded_neighbours_Å": {"Zr121": "Cl124 2.32, Cl123 2.32, Cl122 2.32, Cl125 2.32", "Cl122": "Zr121 2.32"}, "bader_charges_e": {"Zr121": 2.34, "Cl122": -0.58}, "homo_lumo_gap_eV": {"r²SCAN+rVV10": 5.3, "HSE06-D3(BJ)": 6.2}}, {"state": "the adsorbed complex", "is": "a minimum off the path, the lowest that was found with the gas whole, which may lie at another site", "energy_eV": -2.88, "lengths_Å": {"Zr121–Cl122": 2.52, "Zr121–O106": 2.06, "Zr121–O115": 2.24}, "stiff_vibrations_per_cm": [3518, 3734], "bonded_neighbours_Å": {"O106": "Zr121 2.06, Hf99 2.08, Hf94 2.08", "O115": "H120 0.97, Hf99 2.23, Hf96 2.25, Zr121 2.24", "Zr121": "O106 2.06, O115 2.24, O104 2.51, Cl125 2.37, Cl123 2.42, Cl122 2.52, Cl124 2.74", "Cl122": "Zr121 2.52, Hf100 2.67"}, "bader_charges_e": {"O106": -1.29, "O115": -1.34, "Zr121": 2.51, "Cl122": -0.66, "sum over the atoms from the gas": -0.1}, "gap_eV": {"r²SCAN+rVV10": 4.25, "HSE06-D3(BJ)": 5.21}, "dipole_e_Å": -0.72, "other_bonds_since_the_reactants": "Hf99–Cl124, Hf100–Cl122, O104–Zr121, O106–Zr121 and O115–Zr121 formed"}, {"state": "the path's start", "is": "a minimum", "energy_eV": -2.23, "lengths_Å": {"H117–Cl122": 2.47, "Zr121–O114": 2.25, "O114–H117": 0.97, "Zr121–O102": 2.58, "Zr121–Cl122": 2.42}, "other_bonds_since_the_reactants": "Hf97–Cl123 and O107–Zr121 formed"}, {"state": "the saddle", "is": "a saddle", "lengths_Å": {"H117–Cl122": 1.41, "Zr121–O114": 2.08, "O114–H117": 1.4, "Zr121–O102": 2.39, "Zr121–Cl122": 3.0}, "angles_deg": {"O114–H117–Cl122": 151, "Zr121–Cl122–H117": 57, "H117–O114–Zr121": 90, "Cl122–Zr121–O114": 62}, "imaginary_wavenumber_per_cm": 240, "stiff_vibrations_per_cm": [1524, 3556], "bonded_neighbours_Å": {"O102": "H111 0.98, Hf94 2.23, Hf97 2.24, Zr121 2.39", "O114": "Zr121 2.08, Hf98 2.13, Hf94 2.20", "H117": "Cl122 1.41", "Zr121": "O114 2.08, O107 2.12, O102 2.39, Cl125 2.38, Cl124 2.45, Cl123 2.54, Cl122 3.00", "Cl122": "H117 1.41, Zr121 3.00"}, "bader_charges_e": {"O102": -1.32, "O114": -1.28, "H117": 0.48, "Zr121": 2.51, "Cl122": -0.53}, "gap_eV": {"r²SCAN+rVV10": 4.3, "HSE06-D3(BJ)": 5.3}, "dipole_e_Å": -0.71, "other_bonds_since_the_reactants": "Hf97–Cl123 and O107–Zr121 formed"}, {"state": "the path's end", "is": "a minimum", "energy_eV": -2.16, "lengths_Å": {"H117–Cl122": 1.34, "Zr121–O114": 2.02, "O114–H117": 1.68, "Zr121–O102": 2.33, "Zr121–Cl122": 4.39}, "stiff_vibrations_per_cm": [2097, 3530], "bonded_neighbours_Å": {"O102": "H111 0.98, Hf94 2.23, Hf97 2.23, Zr121 2.33", "O114": "Zr121 2.02, Hf98 2.16, Hf94 2.25", "H117": "Cl122 1.34", "Zr121": "O114 2.02, O107 2.09, O102 2.33, Cl125 2.36, Cl124 2.44, Cl123 2.52", "Cl122": "H117 1.34, Hf99 3.03"}, "bader_charges_e": {"O102": -1.36, "O114": -1.29, "H117": 0.44, "Zr121": 2.52, "Cl122": -0.45}, "gap_eV": {"r²SCAN+rVV10": 4.57, "HSE06-D3(BJ)": 5.69}, "other_bonds_since_the_reactants": "Hf97–Cl123, Hf99–Cl122 and O107–Zr121 formed"}, {"state": "the surface after the step", "is": "a minimum", "lengths_Å": {"Zr121–O114": 1.98, "Zr121–O102": 2.34}, "stiff_vibrations_per_cm": [3558], "bonded_neighbours_Å": {"O102": "H111 0.98, Hf97 2.22, Hf94 2.25, Zr121 2.34", "O114": "Zr121 1.98, Hf98 2.11, Hf94 2.19", "Zr121": "O114 1.98, O107 2.10, O102 2.34, Cl125 2.37, Cl124 2.46, Cl123 2.54"}, "bader_charges_e": {"O102": -1.34, "Zr121": 2.52}, "gap_eV": {"r²SCAN+rVV10": 4.63, "HSE06-D3(BJ)": 5.74}, "band_edges_from_the_vacuum_eV": {"r²SCAN+rVV10": {"highest_filled": -7.95, "lowest_empty": -3.32}, "HSE06-D3(BJ)": {"highest_filled": -8.71, "lowest_empty": -2.97}}, "dipole_e_Å": -0.55, "other_bonds_since_the_reactants": "Hf97–Cl123 and O107–Zr121 formed"}, {"state": "the leaving gas", "is": "a molecule of HCl", "lengths_Å": {"H117–Cl122": 1.28}, "stiff_vibrations_per_cm": [2970], "bonded_neighbours_Å": {"H117": "Cl122 1.28", "Cl122": "H117 1.28"}, "bader_charges_e": {"H117": 0.29, "Cl122": -0.29}, "homo_lumo_gap_eV": {"r²SCAN+rVV10": 7.8, "HSE06-D3(BJ)": 8.31}}]}, "structures": {"about": "Positions in Å of the reacting groups and the atoms that hold them, with the vacuum along +z. The slab is periodic in its plane, so two bonded atoms may be printed a cell apart. The minima and saddles are r²SCAN+rVV10's.", "the path's start": "Hf94 1.67 7.86 15.53; Hf97 -1.44 10.64 15.92; Hf98 3.82 10.56 15.71; Hf99 3.77 5.37 15.78; O102 0.55 9.64 16.18; O107 2.34 11.51 16.71; H111 1.00 10.40 15.76; O114 2.89 9.07 17.03; H117 3.42 8.49 17.59; Zr121 1.68 10.40 18.37; Cl122 3.49 9.63 19.77; Cl123 -0.66 11.47 18.28; Cl124 0.41 8.34 18.90; Cl125 2.06 12.53 19.55", "the saddle": "Hf94 1.71 7.86 15.51; Hf97 -1.46 10.66 15.92; Hf98 3.78 10.54 15.71; Hf99 3.78 5.37 15.77; O102 0.52 9.63 16.16; O107 2.31 11.53 16.74; H111 0.94 10.38 15.70; O114 2.88 9.05 16.94; H117 3.51 8.47 18.05; Zr121 1.64 10.15 18.21; Cl122 3.75 8.41 19.43; Cl123 -0.50 11.50 18.28; Cl124 0.32 8.17 18.79; Cl125 2.49 11.59 19.90", "the path's end": "Hf94 1.68 7.86 15.48; Hf97 -1.47 10.66 15.90; Hf98 3.78 10.52 15.74; Hf99 3.78 5.41 15.83; O102 0.51 9.64 16.11; O107 2.32 11.54 16.78; H111 0.89 10.38 15.61; O114 2.88 9.01 16.99; H117 3.84 7.88 17.78; Zr121 1.60 10.10 18.12; Cl122 4.66 6.95 18.29; Cl123 -0.47 11.53 18.32; Cl124 0.38 8.09 18.77; Cl125 2.95 10.71 19.96"}, "notes_on_the_results": {"doubts": ["The path's start lies 0.65 eV above the adsorbed complex. No path up to it was converged, so a higher saddle may lie there. Or a much easier way may start from that complex.", "Another proposed path, which might be lower, came to nothing in DFT. It reacted in another way first."]}, "run_times": ["search for the step's paths with the learned potential PET-MAD and D3(BJ) (125 atoms): 5,322 s on 16 vCPUs (AMD EPYC).", "first guesses at the step's saddles with the learned potential PET-MAD and D3(BJ) (125 atoms): 405 s on 16 vCPUs (Intel Xeon).", "searches for saddles and their ends with a learned potential, and not DFT, 3 runs (125 atoms): 33 to 498 s each on one shared H100.", "turning groups about their bonds, with no energies: 5 s on 4 vCPUs (AMD EPYC).", "relaxations with a learned potential, and not DFT, 2 runs (123 to 125 atoms): 39 to 40 s each on one shared H100.", "checks of the proposed structures with the learned potential PET-MAD and D3(BJ), 2 runs (125 atoms): 39 to 429 s each on 8 vCPUs (AMD EPYC).", "r²SCAN+rVV10 relaxation in VASP, with the learned potential PET-MAD choosing the steps, 9 runs (120 to 125 atoms): 425 to 773 s each on 32 vCPUs (AMD EPYC, Intel Xeon).", "r²SCAN+rVV10 single point in VASP, after a rough start in RPBE, 12 runs (120 to 125 atoms): 305 to 559 s each on 32 vCPUs (AMD EPYC, Intel Xeon).", "r²SCAN+rVV10 relaxation of a molecule in VASP, with the learned potential PET-MAD choosing the steps, 2 runs (2 to 5 atoms): 104 to 318 s each on 8 vCPUs (AMD EPYC, Intel Xeon).", "r²SCAN+rVV10 single point of a molecule in VASP, after a rough start in RPBE, 2 runs (2 to 5 atoms): 113 to 165 s each on 8 vCPUs (AMD EPYC).", "r²SCAN+rVV10 search for saddles and their ends in VASP, with the learned potential PET-MAD choosing the steps (125 atoms): 13,380 s on 32 vCPUs (AMD EPYC).", "search for the lowest product with the learned potential PET-MAD and D3(BJ) (125 atoms): 591 s on 16 vCPUs (AMD EPYC).", "rev-vdW-DF2 single point in VASP, after a rough start in RPBE, 6 runs (120 to 125 atoms): 259 to 1,035 s each on 16 vCPUs (AMD EPYC).", "RPBE single point in VASP, after a rough start in RPBE, 6 runs (120 to 125 atoms): 204 to 618 s each on 16 vCPUs (AMD EPYC, Intel Xeon).", "HSE06-D3(BJ) single point in VASP, after a rough start in RPBE, 6 runs (120 to 125 atoms): 835 to 3,437 s each on 32 vCPUs (AMD EPYC, Intel Xeon).", "rev-vdW-DF2 single point of a molecule in VASP, after a rough start in RPBE, 2 runs (2 to 5 atoms): 41 to 103 s each on 8 vCPUs (AMD EPYC).", "RPBE single point of a molecule in VASP, after a rough start in RPBE, 2 runs (2 to 5 atoms): 22 to 34 s each on 8 vCPUs (AMD EPYC).", "HSE06-D3(BJ) single point of a molecule in VASP, after a rough start in RPBE, 2 runs (2 to 5 atoms): 34 to 48 s each on 8 vCPUs (AMD EPYC).", "r²SCAN+rVV10 force constants by finite differences in VASP, 5 runs (120 to 125 atoms): 4,515 to 21,119 s each on 32 vCPUs (AMD EPYC, Intel Xeon).", "r²SCAN+rVV10 force constants by finite differences in VASP, 2 runs (2 to 5 atoms): 326 to 1,954 s each on 8 vCPUs (AMD EPYC)."]}